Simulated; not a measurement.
{"formula": "NdAuSb2", "space_group": "P4/nmm", "property": "Mössbauer parameters", "of": {"nucleus": "121Sb"}, "method": {"name": "r²SCAN+rVV10", "program": "our DFT code", "known_error": "In our tests its isomer shifts missed 16 measured ones by 0.5 mm/s on average, and its quadrupole couplings missed 83 measured ones of various elements, three of them Sb's, by 10% in the median."}, "notes": ["The parameters are for atoms at rest. Velocities are for the γ ray of 37.13 keV. The coupling is eQVzz, for the ground level's tabulated quadrupole moment Q of −543 mb (Stone, IAEA, INDC(NDS)-0833, 2021). A site's number counts its element's sites in the structure's order.", "The isomer shift is against InSb, from the density at the nucleus by a straight line that is fitted to the measured shifts of 16 sites. In our tests that line put InSb itself at +0.47 mm/s, and not at zero. How well it ranks similar crystals hasn't been tested. Any hyperfine field from the 4f moments of Nd is left out.", "Spin–orbit coupling is left out, which can move the gradients at and beside Au and Sb. In our tests it moved some heavy elements' by next to nothing, and Bi's in Bi₂Se₃ by over half.", "The remaining notes are on the crystal's structure and ground state.", "Nd is calculated as trivalent, with its 4f electrons held in the core, so their moment and levels are left out. Its PAW file is pslibrary's, regenerated with an added f projector that was set by agreement with VASP.", "The ground state's values with spin–orbit coupling are our DFT code's without it, plus the changes that VASP finds in r²SCAN, since our DFT code can't add it with our PAW files that hold 4f electrons in the core."], "structure": {"origin_choice": 2, "cell": {"a": 4.388, "c": 10.415}, "sites": [["Nd", "2c", 0.25, 0.25, 0.2566], ["Au", "2a", 0.75, 0.25, 0], ["Sb", "2b", 0.75, 0.25, 0.5], ["Sb", "2c", 0.25, 0.25, 0.8262]], "relaxed_in": "r²SCAN+rVV10", "starting_structure": "a calculated one from the Materials Project"}, "values": {"sites": {"Sb1": {"isomer_shift_mm_per_s": -1.25, "quadrupole_coupling_mm_per_s": 16.08, "Vzz_1e21_V_per_m2": -36.7, "asymmetry": 0, "Vzz_axis": "along c"}, "Sb2": {"isomer_shift_mm_per_s": 0.47, "quadrupole_coupling_mm_per_s": -5.63, "Vzz_1e21_V_per_m2": 12.8, "asymmetry": 0, "Vzz_axis": "along c"}}, "mean_isomer_shift_mm_per_s": -0.39}, "ground_state": {"method": "r²SCAN+rVV10", "program": "our DFT code", "energy_above_hull_meV_per_atom": 34, "magnetic_order_without_4f_moments": "none"}, "notes_on_the_results": {"notes": ["By Löwdin's projections, Sb1's valence shell holds 1.68 s and 3.40 p electrons, of which the p orbital along the axis of Vzz holds 1.37 electrons, and the two across it 1.01 each on average; Sb2's valence shell holds 1.61 s and 3.75 p electrons, of which the p orbital along the axis of Vzz holds 1.22 electrons, and the two across it 1.27 each on average. These counts move charge from anions to cations, so they compare only between sites with like neighbours, and to about 0.03 electron. In our tests such counts followed large changes of a gradient, but not always those of about 10%. In a few test crystals an s electron was worth about −19 mm/s of shift, and a p electron +1."]}, "run_times": {"this_property": ["Our DFT code, r²SCAN+rVV10 single point with electric field gradients, 2 runs (8 atoms): 12 s (968 k-points) and 17 s (1,960 k-points) on 16 vCPUs (AMD EPYC).", "Our DFT code, r²SCAN+rVV10 single point (8 atoms, 432 k-points): 29 s on 4 vCPUs (AMD EPYC).", "Together these used 9.7 vCPU-minutes."]}}